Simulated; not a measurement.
{"formula": "BaSrRh2Sn2", "space_group": "P4mm", "property": "magnetic ground state among collinear orders", "method": {"name": "r²SCAN", "program": "dft", "known_error": "On metals with no moment on V to Ni or in an f shell in our tests, it told rightly whether a magnet has a net moment or is an antiferromagnet in 4 of 7, gave moments to 7 of 18 that have no magnetic order, and made weak magnets' moments several times too large. Its competing phases and elements may have used any of our builds. Put on one zero, their energies agreed within 0.13 meV per atom in nine of ten, but about one magnetic run in fifty ended in another state."}, "notes": ["The moments are spins alone, and a site's is that within a sphere whose radius is about 0.4 of its atom's shortest bond.", "The values with spin–orbit coupling rest on a further run, with no atom moved and the spins started along c. All the others leave it out.", "The polarisation is averaged over about 0.1 eV."], "caution": "Some of these results are doubtful; see the notes after them.", "structure": {"cell": {"a": 4.613, "c": 7.818}, "sites": [["Ba", "1a", 0, 0, 0], ["Sr", "1b", 0.5, 0.5, 0.3785], ["Rh", "2c", 0.5, 0, 0.6706], ["Sn", "1a", 0, 0, 0.4954], ["Sn", "1b", 0.5, 0.5, 0.8428]], "relaxed_in": "r²SCAN", "starting_structure": "a calculated one from the Open Quantum Materials Database"}, "values": {"magnetic_order": "ferromagnetic", "kind_of_order_is_decided_in_this_method": false, "net_moment_μB_per_formula_unit": 0.35, "magnetisation_T": 0.025, "site_moments_μB": {"Rh": 0.16}, "spin_polarisation_at_fermi_level_percent": 23, "with_spin_orbit": {"sizes_of_spin_moments_μB": {"Rh": 0.18}, "net_spin_moment_μB_per_formula_unit": 0.44}, "without_it_on_the_same_k_points": {"sizes_of_spin_moments_μB": {"Rh": 0.19}, "net_spin_moment_μB_per_formula_unit": 0.45}, "list_of_orders": [{"order": "parallel spins", "energy_meV_per_magnetic_atom": 0}, {"order": "spins opposed in all of the Rh–Rh pairs at 7.82 Å", "energy_meV_per_magnetic_atom": 0.8}, {"order": "no moments", "energy_meV_per_magnetic_atom": 6.9}]}, "ground_state": {"method": "r²SCAN", "program": "dft", "energy_above_hull_meV_per_atom": 29}, "notes_on_the_results": {"notes": ["By their coarse meshes of k-points, the list's energies can be several meV off.", "The magnetic order is undecided, since the lowest states are too close to rank with confidence. One of them has opposed spins and no net moment, and the values are for another. DFT often gives a metal weak moments that the real one lacks, so this one's may not be real.", "This is the lowest state found from eight collinear starts. The list's distances and energies, per Rh, are from rougher runs with fewer k-points, on the structure relaxed from parallel spins. With the full k-points, and relaxed only where that promised a gain, the best other state lies 0.1 meV per Rh higher."]}}